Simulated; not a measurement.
{"formula": "La2Te5", "space_group": "Cmcm", "property": "band gap", "method": {"name": "HSE06, without phonons or spin–orbit coupling", "program": "dft", "known_error": "In our tests HSE06 closed several narrow gaps, of up to 0.3 eV, and an optical one of 0.75 eV. A zero can also be false where the real crystal has a lower symmetry."}, "notes": ["The calculation keeps the crystal's symmetry, so it could miss a gap that needs orbitals or charges to order, or atoms to pair."], "structure": {"cell": {"a": 4.455, "b": 45.091, "c": 4.476}, "sites": [["La", "4c", 0, 0.0979, 0.25], ["La", "4c", 0, 0.3081, 0.25], ["Te", "4c", 0, 0.1734, 0.25], ["Te", "4c", 0, 0.3809, 0.25], ["Te", "4c", 0, 0.5413, 0.25], ["Te", "4c", 0, 0.7501, 0.25], ["Te", "4c", 0, 0.9588, 0.25]], "relaxed_in": "r²SCAN+rVV10", "starting_structure": "a calculated one from the Materials Project"}, "values": {"band_gap_eV": 0.0, "band_gap_with_spin_orbit_eV": null}, "ground_state": {"method": "r²SCAN+rVV10", "program": "dft", "energy_above_hull_meV_per_atom": 0, "band_gap_eV": 0.0, "band_gap_with_spin_orbit_eV": 0.0, "magnetic_order": "none"}, "notes_on_the_results": {"notes": ["HSE06 with spin–orbit coupling gave no result."]}, "run_times": {"this_property": ["HSE06 single point with band energies (14 atoms, 72 k-points, bands at 9 k-points): 8.0 min on 32 vCPUs (AMD EPYC).", "r²SCAN+SOC single point with band energies (14 atoms, 120 k-points, with a search for the band edges over many further k-points): 34 s on 16 vCPUs (AMD EPYC).", "HSE06+SOC single point with band energies, unfinished (14 atoms, 72 k-points, bands at 3 k-points): 10 h on 32 vCPUs (AMD EPYC).", "Together these used 324 vCPU-hours."]}}